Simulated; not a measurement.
{"formula": "Ti2Te3", "space_group": "P2_1/m", "property": "plasma frequency and Fermi velocity", "method": {"name": "r²SCAN+rVV10", "program": "The DFT code and BoltzTraP2 26.3.1", "known_error": "In our tests on 28 metals, its plasma frequencies missed the measured ones by 13% in the median and were mostly too high, most of all in the magnets Fe and FeSn, at 1.7 and 2.6 times the measured."}, "notes": ["BoltzTraP2 interpolated the bands from 1608 irreducible k-points. The sums over the Fermi surface are at 300 K, without spin–orbit coupling. The plasma frequency is Drude's, unscreened. All electrons are taken to have one mean free path λ, which isn't calculated. Correlations that make electrons heavier are left out.", "These are the figures of the magnetic order that is given, and can change much with that order.", "The remaining notes are on the crystal's structure and ground state.", "r²SCAN+rVV10 can give a metal moments that are too large, or that the real one lacks, and can choose the wrong order."], "caution": "The crystal's structure or ground state is in some doubt; see the notes after the results.", "structure": {"cell": {"a": 7.034, "b": 3.835, "c": 9.748, "beta": 103.43}, "sites": [["Ti", "2e", 0.1208, 0.25, 0.1474], ["Ti", "2e", 0.2971, 0.25, 0.5033], ["Te", "2e", 0.5214, 0.25, 0.3092], ["Te", "2e", 0.7429, 0.25, 0.0074], ["Te", "2e", 0.9709, 0.25, 0.656]], "relaxed_in": "r²SCAN+rVV10", "starting_structure": "a calculated one from the Open Quantum Materials Database"}, "values": {"plasma_frequency_eV": 1.13, "rms_fermi_velocity_1e5_m_per_s": 1.68, "resistivity_times_mean_free_path_1e-16_ohm_m2": 70.5, "lowest_plasma_frequency_eV": 0.61, "highest_plasma_frequency_eV": 1.39, "resistivity_times_mean_free_path_along_best_axis_1e-16_ohm_m2": 47.7, "resistivity_times_mean_free_path_along_worst_axis_1e-16_ohm_m2": 210, "spin_polarisation_of_current_percent": 87}, "ground_state": {"method": "r²SCAN+rVV10", "program": "dft", "energy_above_hull_meV_per_atom": 0, "magnetic_order": "ferromagnetic", "kind_of_order_is_decided_in_this_method": false}, "notes_on_the_results": {"notes": ["The plasma frequency is 1.39 eV along b, 1.23 at 23° from the normal to the ab plane and 0.61 at 23° from a, with a root mean square of 1.13.", "The resistivity times λ is 47.7 × 10⁻¹⁶ Ω m² along b, 59.3 at 25° from the normal to the ab plane and 210 at 25° from a, with a harmonic mean of 70.5.", "The mean plasma frequency is 1.09 eV for the majority spin and 0.29 eV for the minority spin, which add in squares. In these sums the two spins have 0.42 and 0.02 states per eV and atom, with root-mean-square velocities of 1.67 and 1.88 × 10⁵ m/s. With one relaxation time, the current's spin polarisation is 87%, in favour of the majority spin.", "The remaining notes are on the crystal's structure and ground state.", "The magnetic order is undecided, since the lowest states are too close to rank with confidence."]}, "run_times": {"this_property": ["r²SCAN+rVV10 single point with band energies, 9 runs (10 atoms, 384 k-points, spin-polarised): from 69 s (bands at 88 k-points) to 2.1 min (bands at 579 k-points) on 16 vCPUs (AMD EPYC), summing to 13 min.", "BoltzTraP2, band interpolation and Boltzmann transport, 4 runs (10 atoms): from 3 s (13 bands, 88 irreducible k-points) to 16 s (14 bands, 1,608 irreducible k-points) on 4 vCPUs, summing to 27 s.", "Together these used 3.5 vCPU-hours."]}}